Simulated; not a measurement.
{"formula": "Sr4Ga3Sn", "space_group": "Pmm2", "property": "magnetic moments under pressure", "method": {"name": "r²SCAN, from cells of slightly less and more volume with the shape and atoms relaxed, at 0 K", "program": "dft", "known_error": "In our tests of r²SCAN on three strongly magnetic metals, the net moment's fall with pressure was within 12% of the measured one in two of them, but three times too small in YFe₂, and in 29 crystals whose d ln m/d ln V was 1 or more, another meta-GGA found no magnetic order in half, and typically differed by a factor of two in the rest."}, "notes": ["The values leave out spin–orbit coupling."], "caution": "The crystal's structure or ground state is in some doubt; see the notes after the results.", "structure": {"cell": {"a": 4.456, "b": 4.86, "c": 11.884}, "sites": [["Sr", "1a", 0, 0, 0], ["Sr", "1b", 0, 0.5, 0.4971], ["Sr", "1c", 0.5, 0, 0.7137], ["Sr", "1d", 0.5, 0.5, 0.2215], ["Ga", "1a", 0, 0, 0.3023], ["Ga", "1b", 0, 0.5, 0.7836], ["Ga", "1c", 0.5, 0, 0.4147], ["Sn", "1d", 0.5, 0.5, 0.9262]], "relaxed_in": "r²SCAN", "starting_structure": "a calculated one from the Alexandria database"}, "values": {"log_moment_slope_with_log_volume": -0.5, "hydrostatic_bulk_modulus_GPa": 33.3}, "ground_state": {"method": "r²SCAN", "program": "dft", "energy_above_hull_meV_per_atom": 60, "magnetic_order": "ferromagnetic", "kind_of_order_is_decided_in_this_method": false}, "notes_on_the_results": {"notes": ["With 2% less and more volume (steps of 0.02 in ln V), and the shape and atoms relaxed, in the same magnetic order, the pressure changes by +0.70 and −0.64 GPa, which is a bulk modulus of 33.3 GPa. Each 1% of volume changes a by 0.27%, b by 0.35% and c by 0.38%.", "The integral of the spin density's size, which is 0.07 μB per atom, changes by +0.74% when squeezed and by −1.28% when stretched, so d ln m/d ln V is −0.50. The net moment changes by +0.005 and −0.008 μB per formula unit.", "The remaining notes are on the crystal's structure and ground state.", "The magnetic order is undecided, since no order with opposed spins was tried. DFT often gives a metal weak moments that the real one lacks, so this one's may not be real."]}, "run_times": {"this_property": ["r²SCAN relaxation in a fixed cell, 8 runs (8 atoms, 336 k-points, spin-polarised): from 41 s (1 step) to 2.3 min (4 steps) on 16 vCPUs (Intel Xeon), summing to 11 min."]}}